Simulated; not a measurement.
{"formula": "TaAu3", "space_group": "P-6m2", "property": "Mössbauer parameters", "of": {"nucleus": "197Au"}, "method": {"name": "r²SCAN", "program": "dft", "known_error": "Those of linear gold(I) were 11 to 38% too small, and those of square-planar gold(III) up to 1.9 mm/s off, most of all where the measured one is near zero."}, "notes": ["Spin–orbit coupling is left out, which can move the gradients at and beside Ta and Au. In our tests it moved some heavy elements' by next to nothing, and Bi's in Bi₂Se₃ by over half."], "caution": "The crystal's structure or ground state is in some doubt; see the notes after the results.", "values": {"sites": {"Au1": {"isomer_shift_mm_per_s": null, "quadrupole_splitting_mm_per_s": 0.77, "Vzz_1e21_V_per_m2": 7.23, "asymmetry": 0, "Vzz_axis": "along c"}, "Au2": {"isomer_shift_mm_per_s": null, "quadrupole_splitting_mm_per_s": -0.79, "Vzz_1e21_V_per_m2": -7.45, "asymmetry": 0, "Vzz_axis": "along c"}}}, "structure": {"cell": {"a": 2.941, "c": 9.42}, "sites": [["Ta", "1a", 0, 0, 0], ["Au", "1b", 0, 0, 0.5], ["Au", "2h", "1/3", "2/3", 0.2419]], "relaxed_in": "r²SCAN", "starting_structure": "a calculated one from the Alexandria database"}, "ground_state": {"method": "r²SCAN", "program": "dft", "energy_above_hull_meV_per_atom": 63, "magnetic_order": "none"}, "notes_on_the_results": {"notes": ["The parameters are for atoms at rest. Velocities are for the γ ray of 77.3 keV. The splitting has the sign of eQVzz, for the ground level's tabulated quadrupole moment Q of +547 mb (Stone, IAEA, INDC(NDS)-0833, 2021). A site's number counts its element's sites in the structure's order.", "At Au1 the isomer shift comes out as −0.11 mm/s.", "At Au2 the isomer shift comes out as +1.86 mm/s.", "By Löwdin's projections in the DFT code, Au1's d orbitals hold 9.77 electrons, and dxy + dx²−y² − (dxz + dyz)/2 − dz² is 0.00, with z along the axis of Vzz; Au2's d orbitals hold 9.64 electrons, and dxy + dx²−y² − (dxz + dyz)/2 − dz² is +0.06, with z along the axis of Vzz. These counts move charge from anions to cations, so they compare only between sites with like neighbours, and to about 0.03 electron. A positive imbalance makes Vzz more positive, but uneven p orbitals, which aren't counted, often outweigh it.", "The isomer shift is against a source in Pt, from the density at the nucleus by a straight line that is fitted to the measured shifts of 12 sites. It misses those by nearly a fifth of their range, so the shift isn't given as a value.", "The remaining notes are on the crystal's structure and ground state.", "Another structure of this formula, one from Alexandria in space group P4/mmm, lies 61 meV per atom below the crystal."]}, "run_times": {"this_property": ["r²SCAN single point with electric field gradients (4 atoms, 17,328 k-points): 3.6 min on 4 vCPUs (Intel Xeon).", "r²SCAN single point with electric field gradients on a coarser k-mesh as a check (4 atoms, 7,056 k-points): 45 s on 4 vCPUs (Intel Xeon).", "r²SCAN single point (4 atoms, 3,703 k-points): 30 s on 4 vCPUs (Intel Xeon).", "Together these used 19 vCPU-minutes."]}}